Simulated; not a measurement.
{"formula": "Bi6Cu3S10I", "space_group": "Pnma", "property": "the band gap in LAK, TASK, mTASK or HLE17, semilocal stand-ins for a hybrid", "method": {"name": "a meta-GGA made for gaps, starting from the crystal as relaxed in r²SCAN", "program": "VASP 6.6.1", "settings": {"functional": "mTASK"}, "run_in": "mTASK", "in_general": "Each meta-GGA is self-consistent on the ground state's structure and magnetic order, without spin–orbit coupling. Against measured gaps, our mean signed errors for s–p semiconductors and for insulators over 4.5 eV were: TASK +0.1 and −0.5 eV, mTASK +0.4 and +0.5, LAK −0.2 and −2.4, HLE17 −0.3 and −1.7, and r²SCAN −0.6 and −2.5. All were low for oxides with empty d shells, and TASK averaged −0.7 in oxides and fluorides. VASP gives the levels, and our own scripts find the band edges. Any check in GPAW calls Libxc through a wrapper of our own for LAK and HLE17, and makes some of its PAW files afresh.", "caveats": ["With Tl, Pb or Bi, mTASK's gaps lay 1.0 eV over the measured ones on average in our six tests, partly for want of spin–orbit coupling."]}, "notes": ["With Tl, Pb or Bi, mTASK's gaps lay 1.0 eV over the measured ones on average in our six tests, partly for want of spin–orbit coupling."], "values": {"band_gap_in_mTASK_in_eV": 1.2, "excess_of_the_least_direct_gap_over_the_band_gap_in_mTASK_in_eV": 0}, "structure": {"cell": {"a": 17.615, "b": 4.001, "c": 27.487}, "sites": [["Bi", "4c", 0.0132, 0.25, 0.1483], ["Bi", "4c", 0.1341, 0.25, 0.7413], ["Bi", "4c", 0.2427, 0.25, 0.3441], ["Bi", "4c", 0.339, 0.25, 0.0744], ["Bi", "4c", 0.4013, 0.25, 0.507], ["Bi", "4c", 0.4547, 0.25, 0.9374], ["Cu", "4c", 0.0528, 0.25, 0.3124], ["Cu", "4c", 0.3178, 0.25, 0.6146], ["Cu", "4c", 0.3394, 0.25, 0.7505], ["S", "4c", 0.0311, 0.25, 0.9473], ["S", "4c", 0.0817, 0.25, 0.5121], ["S", "4c", 0.1341, 0.25, 0.0783], ["S", "4c", 0.1468, 0.25, 0.8365], ["S", "4c", 0.1955, 0.25, 0.6344], ["S", "4c", 0.2401, 0.25, 0.249], ["S", "4c", 0.3788, 0.25, 0.83], ["S", "4c", 0.4, 0.25, 0.6792], ["S", "4c", 0.4716, 0.25, 0.2516], ["S", "4c", 0.4775, 0.25, 0.1154], ["I", "4c", 0.2514, 0.25, 0.9545]], "relaxed_in": "r²SCAN", "starting_structure": "a measured one from the Crystallography Open Database"}, "notes_on_the_results": {"notes": ["Band gap in mTASK, by VASP, on the structure that r²SCAN gave: 1.20 eV, direct, at Γ.", "Band gap in r²SCAN itself, by our DFT code in the ground state: 0.77 eV, direct, at Γ."]}, "run_times": {"this_calculation": ["VASP, mTASK ground state and band-edge search (80 atoms, 12 k-points): 6.4 h on 60 vCPUs (AMD EPYC)."]}}